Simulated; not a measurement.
{"formula": "K6PtAs2", "space_group": "R-3m", "property": "relaxed structure and formation energy", "method": {"name": "r²SCAN+rVV10", "program": "our DFT code"}, "notes": ["A learned potential took the relaxation's first steps, and DFT finished it. No distortion of lower symmetry was looked for, except any that an order of spins or orbitals brings, so the crystal may be unstable against one.", "The values with spin–orbit coupling rest on a further run, with no atom moved. All the others leave it out. In our tests on six compounds, our DFT code and VASP differed by 0.01 eV per atom on average in the coupling's effect on the formation energy.", "The hull is built from a list of measured and predicted phases of these elements, in the same method. Most of those were relaxed by a learned potential and then loosely by DFT, which in a few left the potential's cell as it was.", "In our tests the cohesive energies of 22 transition metals missed by 0.4 eV per atom on average, and a compound carries its elements' errors in proportion.", "A label such as K1 counts that element's sites, in the structure's order.", "The formation energy is relative to bcc K, fcc Pt and grey As.", "Our list of phases has no other structure of this formula, so none was compared."], "caution": "Some of these results are doubtful; see the notes after them.", "structure": {"cell": {"a": 5.64, "c": 30.318}, "sites": [["K", "6c", 0, 0, 0.1902], ["K", "6c", 0, 0, 0.3006], ["K", "6c", 0, 0, 0.411], ["Pt", "3a", 0, 0, 0], ["As", "6c", 0, 0, 0.0828]], "relaxed_in": "r²SCAN+rVV10", "before_relaxation": {"source": "a calculated one from the Alexandria database", "space_group": "R-3m", "cell": {"a": 5.78, "c": 30.874}, "sites": [["K", "6c", 0, 0, 0.1888], ["K", "6c", 0, 0, 0.3021], ["K", "6c", 0, 0, 0.4158], ["Pt", "3a", 0, 0, 0], ["As", "6c", 0, 0, 0.0814]]}}, "values": {"formation_energy_eV_per_atom": -0.436, "energy_above_hull_meV_per_atom": 23, "cohesive_energy_eV_per_atom": 2.41, "band_gap_eV": 0.0, "states_at_fermi_level_per_eV_per_atom": 0.04, "unenhanced_sommerfeld_coefficient_mJ_per_K2_per_mol_of_atoms": 0.09, "density_g_per_cm3": 3.46, "volume_Å3_per_atom": 30.93, "magnetic_order": "none", "formation_energy_with_spin_orbit_eV_per_atom": -0.423, "band_gap_with_spin_orbit_eV": 0.0, "states_at_fermi_level_with_spin_orbit_per_eV_per_atom": 0.05, "dimensions_of_bonding": 3, "is_polar": false, "nearest_neighbours_Å": {"Pt–As": 2.51, "K–As": 3.25, "K–K": 3.35}, "neighbours": {"K1": "4 As (1 at 3.25 and 3 at 3.74 Å) and 4 K (1 at 3.35 and 3 at 3.55 Å) [KAs₄ tetrahedron, uneven bonds, angles 98 to 119°]", "K2": "8 K (2 at 3.35, 3 at 3.53 and 3 at 3.81 Å), 3 Pt at 3.40 Å and 3 As at 3.59 Å", "K3": "3 As at 3.26 Å and 4 K (1 at 3.35 and 3 at 3.53 Å)", "Pt": "2 As at 2.51 Å (180° apart) and 6 K at 3.40 Å", "As": "1 Pt at 2.51 Å and 10 K at 3.25 to 3.74 Å"}, "lowest_mixture_of_other_formulas": [{"formula": "K3As", "space_group": "P6_3/mmc", "share_of_atoms": 0.725, "formation_energy_eV_per_atom": -0.468, "structure_is_from": "the Materials Project"}, {"formula": "K2PtAs", "space_group": "Cmcm", "share_of_atoms": 0.164, "formation_energy_eV_per_atom": -0.546, "structure_is_from": "OQMD"}, {"formula": "K7Pt12", "space_group": "P-1", "share_of_atoms": 0.111, "formation_energy_eV_per_atom": -0.268, "structure_is_from": "our own calculations"}], "energy_above_that_mixture_meV_per_atom": 23}, "notes_on_the_results": {"notes": ["The states at the Fermi level are averaged over about 0.1 eV. Its bands overlap so little that this average may be what gives it most of them, so they and the Sommerfeld coefficient are only rough.", "No moments survive from a start with parallel spins.", "Any gap is under 0.05 eV, as the valence and conduction bands touch or nearly do.", "With spin–orbit coupling it has no gap, as the valence and conduction bands touch.", "Its bands, in r²SCAN+rVV10, touch or overlap only slightly, and that functional can close a real gap."], "on_the_method": {"known_error": "On compounds with a large volume per atom in our tests, it missed measured formation enthalpies by 0.06 eV per atom and volumes by 1.7% on average. Its competing phases and elements may have used any of our builds. Put on one zero, their energies agreed within 0.13 meV per atom in nine of ten, but about one magnetic run in fifty ended in another state."}}, "run_times": {"relaxation_and_ground_state": ["The learned potential PET-MAD, first guess at the structure, which DFT may not use (9 atoms): 16 s on 4 vCPUs (AMD EPYC).", "Our DFT code, r²SCAN+rVV10 single point, 4 runs (9 atoms): from 12 s (32 k-points, spin-polarised) to 28 s (392 k-points) on 4 vCPUs (Intel Xeon), summing to 78 s.", "Our DFT code, r²SCAN+rVV10 relaxation (9 atoms, 196 k-points, 6 steps): 26 s on 4 vCPUs (Intel Xeon 6975P-C).", "Our DFT code, r²SCAN+rVV10 single point with band energies (9 atoms, 196 k-points, bands at 98 k-points): 29 s on 4 vCPUs (Intel Xeon 6975P-C).", "Our DFT code, r²SCAN+rVV10 single point with band energies, 2 runs (9 atoms, 196 k-points): 2 s (bands at 19 k-points) and 3 s (bands at 300 k-points) on one H100 GPU.", "Our DFT code, r²SCAN+rVV10 single point with density of states (9 atoms, 75 k-points, 600-point k-mesh for the density of states): 28 s on 4 vCPUs (Intel Xeon 6975P-C).", "Our DFT code, r²SCAN+rVV10+SOC single point with density of states (9 atoms, 75 k-points, 600-point k-mesh for the density of states): 64 s on 16 vCPUs (AMD EPYC).", "Our DFT code, r²SCAN+rVV10+SOC single point with band energies (9 atoms, 75 k-points, bands at 9 k-points): 20 s on 4 vCPUs (Intel Xeon 6975P-C).", "Together these used 30 vCPU-minutes and 5 s of an H100."]}}